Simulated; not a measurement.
{"formula": "ZrVNi", "space_group": "Amm2", "property": "orbital make-up of the electronic states", "method": {"name": "r²SCAN, with Löwdin's projections of the states", "program": "our DFT code", "known_error": "In our tests on 61 crystals, our DFT code and VASP agreed within 0.05 eV on a centre and 1 point on a share nine times in ten, but another choice of orbitals often changes a share by 10 to 60% of itself, and typically moves a centre by 0.1 eV, or by 0.3 for an early metal's d and 0.7 for a metal's p."}, "notes": ["Our DFT code projects the states on free atoms' orbitals, made orthogonal by Löwdin's method, and our own script averages over energy, so counts and shares are approximate.", "A shell's centre is the mean energy of the middle 80% of its filled states, over all its element's atoms, and its marks are the means around their 10% and 90% points. Its count includes its share of the bonds, so a formally empty shell has one too.", "Energies are from the Fermi level, and states are counted down to −12 eV, or −17 for Zr 4d and V 3d. A shell may have gaps between its marks, so its centre is a mean and needn't be a level. Weight in a distant band can pull a mark far out, and the centre too.", "Densities of states are of both spins, and are converged to about 5%, except beside narrow peaks and in dips. Those at the Fermi level are averaged over about 0.1 eV, so beside a steep edge they take in its tail.", "The rest of the states lies in shells that aren't named, such as most elements' outer s, or in no orbital, as between the atoms. Most metals' empty p shells aren't projected on, so their neighbours' counts and shares take in part of that weight.", "The remaining notes are on the crystal's structure and ground state.", "r²SCAN can give a metal moments that are too large, or that the real one lacks, and can choose the wrong order."], "values": {"filled_shells": {"Zr 4d": {"electrons_per_atom": 3.2, "centre_eV": -1.9, "lower_mark_eV": -3.9, "upper_mark_eV": -0.3}, "V 3d": {"electrons_per_atom": 4.0, "centre_eV": -1.48, "lower_mark_eV": -3.3, "upper_mark_eV": -0.3}, "Ni 3d": {"electrons_per_atom": 8.8, "centre_eV": -2.33, "lower_mark_eV": -3.5, "upper_mark_eV": -1.1}}, "states_at_the_fermi_level_per_eV_per_atom": 0.99, "mean_states_per_eV_per_atom_in_ranges_from_the_fermi_level": {"−1.5 to 0 eV": 1.28, "−0.3 to 0 eV": 1.08, "0 to 0.3 eV": 0.99, "0 to 1.5 eV": 0.96}, "shares_at_the_fermi_level_percent": {"V 3d": 38, "Zr 4d": 30, "Ni 3d": 21, "the rest": 12}, "states_at_the_fermi_level_per_eV_per_atom_of_its_element": {"Zr 4d": 0.89, "V 3d": 1.13, "Ni 3d": 0.61}}, "structure": {"cell": {"a": 8.303, "b": 5.075, "c": 8.686}, "sites": [["Zr", "4c", 0.1991, 0, 0], ["Zr", "4c", 0.3181, 0, 0.3331], ["V", "2a", 0, 0, 0.4865], ["V", "2b", 0.5, 0, 0.8058], ["V", "4d", 0, 0.2485, 0.2467], ["Ni", "4c", 0.2538, 0, 0.6616], ["Ni", "4e", 0.5, 0.2473, 0.0616]], "relaxed_in": "r²SCAN", "starting_structure": "a calculated one from the Alexandria database"}, "ground_state": {"method": "r²SCAN", "program": "our DFT code", "energy_above_hull_meV_per_atom": 77, "magnetic_order": "ferrimagnetic"}, "notes_on_the_results": {"notes": ["Within 1.5 eV of the Fermi level the density of states, per eV and atom and averaged over about 0.1 eV, is highest (1.56) at −1.40 eV. Within 1.5 eV of the Fermi level it is lowest (0.79) at +1.40 eV."]}, "run_times": {"this_property": ["Our DFT code, r²SCAN single point with density of states (12 atoms, 320 k-points, 1,800-point k-mesh for the density of states, spin-polarised): 3.5 min on 16 vCPUs (AMD EPYC)."]}}